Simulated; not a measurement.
{"formula": "MnF2", "space_group": "P4_2/mnm", "property": "the optical frequencies, with the atoms that move in each", "method": {"name": "lattice dynamics at Γ, starting from the crystal as relaxed in B3LYP", "program": "our DFT code", "run_in": "B3LYP", "as_run": ["Our DFT code calculated the vibrations at Γ by perturbation theory in B3LYP, for the relaxed crystal, in its magnetic order."], "in_general": "The harmonic frequencies at the zone centre of the primitive cell are calculated in the ground state's own method and magnetic order, for a metal or an insulator. They leave out the longitudinal shift, anharmonicity and the rest of the zone, so they can't show that a crystal is stable. Against 15 or more crystals' measurements, r²SCAN's and HSE06's highest frequency was typically 2 or 3% off, more if soft. Our DFT code gives the force constants, or VASP the forces on displaced atoms, from which our own scripts take them. The scripts impose the crystal's symmetry and the acoustic sum rule, and find the modes."}, "values": {"lowest_optical_vibration_at_Γ_in_cm⁻¹": 74, "highest_vibration_at_Γ_without_the_longitudinal_shift_in_cm⁻¹": 463}, "structure": {"cell": {"a": 4.934, "c": 3.321}, "sites": [["Mn", "2a", 0, 0, 0], ["F", "4f", 0.3042, 0.3042, 0]], "relaxed_in": "B3LYP", "starting_structure": "a measured one from the Crystallography Open Database"}, "notes_on_the_results": {"notes": ["Our DFT code calculated the vibrations at Γ by perturbation theory in B3LYP, for the relaxed crystal, in its magnetic order.", "Optical vibrations at Γ in cm⁻¹, each with the element that has the largest share of its kinetic energy: 74 (100% F), 121 (80% Mn), 163 (×2, 73% F), 221 (×2, 100% F), 229 (100% F), 249 (×2, 98% Mn), 262 (59% F), 302 (80% F), 311 (100% F), 334 (×2, 84% F), 463 (100% F). In a polar crystal these are the transverse frequencies.", "Each element's frequency in cm⁻¹, if one of its atoms moved in every primitive cell, all in step, with the other atoms held, as a root mean square over sites and directions: Mn 195 and F 260. That leaves out the forces between an atom and its own copies, the nearest 3.3 Å away, so an atom that moved alone could be far faster. The root mean square of all the frequencies at Γ, with the three acoustic ones as zero, is 241 cm⁻¹."]}, "run_times": {"this_calculation": ["Our DFT code, B3LYP DFPT Γ-point phonons with their ground state (6 atoms, 175 k-points, spin-polarised): 9.7 min on 32 vCPUs (Intel Xeon)."]}}